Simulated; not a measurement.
{"formula": "FeS2", "space_group": "Pa-3", "property": "the paramagnet's gap, local moments and mass enhancement, from its d electrons' repulsion", "method": {"name": "DFT+DMFT, starting from the crystal as relaxed in r²SCAN", "program": "w2dynamics 1.1.5; Quantum ESPRESSO 7.5; TRIQS 4.0.2", "settings": {"double_counting": "fixed", "bands": "pbesol", "kelvin": 600, "anion_u": true}, "run_in": "PBEsol+DMFT at 600 K with a fixed double counting", "by_quantity": ["band gap: PBEsol+DMFT at 600 K with a fixed double counting, paramagnetic"], "in_general": "Dynamical mean-field theory solves open d shells' density–density repulsion by quantum Monte Carlo, without magnetic order, spin–orbit coupling or correlations between atoms. It starts from DFT, with a fixed U lowering anions' p levels. U is from linear response (±0.5 eV), and J 70% of the atom's. Gaps are mostly within 1 eV of measurement (Fe₂O₃'s is nearly doubled), γ within about threefold. Some Mott insulators stay metallic. This calculation starts from PBEsol's bands. In our tests its gaps on r²SCAN's and PBEsol's bands differed by up to about 0.8 eV, either way. On r²SCAN's its γ was lower in 9 of 10 metals, typically by 15%, and so further below measurement in 8. On r²SCAN's bands over a third of the high-spin oxides of Mn, Fe and Co didn't settle, and so got no values. On PBEsol's, the fluoride MnF₂'s gap is 2 to 4 eV too narrow. Quantum ESPRESSO gives the bands and U. TRIQS gives the orbitals and lattice sums, and w2dynamics the Monte Carlo, which TRIQS repeats. Our own scripts run the loop, fit the self-energy, and derive gaps, masses and γ.", "caveats": ["A broad band may give none, though it holds many states. The gap is found from a self-energy that is continued from imaginary frequencies, so gaps that differ by under about 0.4 eV may differ only by noise.", "Hund's coupling, the double counting and the use of a U on anions were chosen here to suit measured gaps, masses and heat capacities, perhaps including this crystal's."]}, "notes": ["DFT+DMFT of the paramagnet at 600 K, by w2dynamics and TRIQS on Quantum ESPRESSO's PBEsol bands without spin. The p levels are lowered by a fixed U, from linear response in other compounds: 3 eV on S. The d shells have U from linear response and J at 70% of the free atom's: 7.2 and 0.82 eV for Fe. The double counting is fixed at the bands' own d counts, which holds the shells near those, in place of the density's feedback."], "structure": {"cell": {"a": 5.403}, "sites": [["Fe", "4a", 0, 0, 0], ["S", "8c", 0.385, 0.385, 0.385]], "relaxed_in": "r²SCAN", "starting_structure": "a measured one from the Crystallography Open Database"}, "values": {"paramagnet's_state_by_DMFT_(insulator_semimetal_bad_metal_damped_metal_or_Fermi_liquid)": "insulator", "paramagnet's_gap_by_DMFT_in_eV": 0.7, "magnetic_ions'_share_of_the_states_at_the_poorer_edge_of_the_gap_by_DMFT_taken_as_0_if_there_is_no_gap_or_a_wide_band_sets_it_in_%": 0, "mass_enhancement_by_DMFT": null, "electronic_heat_capacity_coefficient_γ_by_DMFT_per_formula_unit_in_mJ/(mol_K²)": null, "paramagnet's_largest_lasting_local_moment_along_one_axis_by_DMFT_in_μB": 0, "largest_instantaneous_local_moment_along_one_axis_by_DMFT_in_μB": 1.43}, "notes_on_the_results": {"notes": ["The paramagnet is an insulator, with a gap of 0.7 eV, where the bands have a gap of 0.7 eV. In their nearest 0.5 eV, the main bodies of states are 91% Fe d on the filled side and 66% Fe d on the empty one. They begin 0.2 eV further apart than the gap's edges, so the few states that set it may be of another kind.", "Fe's d shell holds 7.01 electrons with its share of the bonds (6.99 in the bands), and that number fluctuates by ±0.80. Electrons in each orbital, lowest level first: t₂g 1.77 × 2; t₂g 1.78; eg 0.84 × 2.", "Fe's moment is 1.43 μB at any instant, as a root mean square along one axis, and 0.00 μB of that lasts rather than being screened. Its d states peak at about −0.8 and +1.0 eV from the middle of the gap. Peaks that lie over 1 eV away are rough, and may merge. A broad band may give none, though it holds many states. The gap is found from a self-energy that is continued from imaginary frequencies, so gaps that differ by under about 0.4 eV may differ only by noise."], "on_the_method": {"caveats": ["In their nearest 0.5 eV, the main bodies of states are 91% Fe d on the filled side and 66% Fe d on the empty one. They begin 0.2 eV further apart than the gap's edges, so the few states that set it may be of another kind."]}}, "run_times": {"this_calculation": ["Quantum ESPRESSO, DFPT@PBEsol linear-response Hubbard U with its ground state (12 atoms, 1 perturbed atom, coarse k- and q-meshes): 13 min on 16 vCPUs (AMD EPYC)."]}}